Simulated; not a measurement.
{"material": "amorphous SiO₂/largely crystalline HfO₂ with an oxide layer of 50% Tc and 50% Yb", "family": "dipole layers between amorphous silica and largely crystalline hafnia", "design": {"dopant": "Tc", "codopant": "Yb", "share": 50}, "added_cations_1e14_per_cm2": {"Tc": 3.63, "Yb": 3.63}, "method": "Learned potentials made this structure. NEP89 quenched the two films, and PET-MAD relaxed them, and then, with every mass set to 25 u, melted the middle of the stack at 5000 K, held it at 3200 K for 4.5 ps, cooled it to 1400 K in 9 ps and then to 100 K, and relaxed it. r²SCAN in VASP at 420 eV (PAW, Γ point, dipole correction) then relaxed it for up to 12 steps, towards 0.12 eV/Å. Atoms tagged 0 stayed where the potentials put them, and those tagged 2 moved as one body. A threshold shift is the vacuum step of a blank, which is the same stack with a layer of HfO₂, less this stack's. The learned potential is poor for open 4f shells, so it melted Lu in place of Yb, and only the DFT relaxation tells the two apart. There Yb is trivalent, with its 4f electrons held in the core, so their levels are left out of the gap. In trials with Tc alone, no chain of bonds joined the silica to the hafnia in 8 of 11 cells. The shift of such a cell is that of two separate faces with the oxide between them, and not of a bonded gate stack. Our DFT code has no PAW file of Eu, Gd or Yb with 4f in the core, so VASP calculated these cells. The undoped ones are our DFT code's.", "check_against_measurements": "This method missed its check: for six elements, differences between mean shifts were 0.32 V off, where 0.25 was allowed and predicting no change gives 0.44. That supports a large change's direction, and not its size. The other quantities are unchecked. No measured shift was compared for Tc. No measured shift was compared for Yb.", "limits": "There is no silicon channel, gate metal or fixed charge, and the layer was put at the interface by hand. The potentials have no explicit long-range electrostatics. PET-MAD's energies favour large dipoles more than r²SCAN's do, so it probably exaggerates differences between layers. The slab's free faces can set its gap. The melt's height is fixed by an assumed volume for each oxide, which the added thickness mostly repeats.", "note": "This is one small glass. Its step scatters from glass to glass by 0.6 to 1.2 V, depending on the layer, so only the mean of many is a prediction. A state's shares are of its weight inside VASP's PAW spheres, and another division would give other shares.", "zero_of_the_shifts": "The blank only adds HfO₂ to HfO₂, which should shift nothing, yet its vacuum step lies 0.26 ± 0.05 V from that of the stack with no layer, for an unknown cause. So the zero of these shifts is unsure by about that much, and those from the blank were mostly more negative than the measured ones.", "r2SCAN": {"vacuum_step_hafnia_less_silica_eV": -1.767, "slab_gap_eV": 1.18, "highest_filled_state_shares": {"O": 0.93, "Si": 0.0, "Hf": 0.07, "Yb": 0.0, "Tc": 0.0}, "lowest_empty_state_shares": {"O": 0.35, "Si": 0.0, "Hf": 0.03, "Yb": 0.03, "Tc": 0.59}, "threshold_shift_V": 0.677, "largest_force_left_eV_per_angstrom": 0.138, "dopants": {"Tc": {"effective_coordination_number": 4.17, "oxygen_bond_angstrom": 1.747, "share_of_its_oxygens_on_Si": 0.06, "share_of_its_oxygens_on_Hf": 0.35}, "Yb": {"effective_coordination_number": 6.18, "oxygen_bond_angstrom": 2.255, "share_of_its_oxygens_on_Si": 0.04, "share_of_its_oxygens_on_Hf": 0.67}}, "Si_O_Si_bridges": 46, "oxygens_on_one_Si": 4, "O_O_bonds": 0}, "structure_from_the_learned_potentials": {"cell_angstrom": [10.5, 10.5, 31.0], "elements": "O O O Si O O Si Si O O O O O O Si O O Si Si O O O Si O O Si Si Si Si O O O Si Si O O O O O O O O O Si O Si O O O O O O Si Si Si O Si O Si O Si O O Si O Si Si O O O O O O O Hf Hf O O O Hf O O O Hf O Hf Hf O O O O Hf O Hf O O Hf O Hf O Hf O O Hf O Hf O O O O O O Hf O O O O Hf Hf Hf O O O O O Hf O Hf O O O Hf Hf Hf O O Hf O Hf O O O O O O O Yb O O Yb O O Yb O O Tc O O O Tc O O Tc O O O Tc O O O Yb O", "tags": "0101010001001100011110011111000000101000011100110011001110000000111100112121111221111222211111112111122221221222211122112221111212112112212211211111111111111111111111111111", "positions_angstrom": [[1.491, 1.993, 8.957], [2.346, 3.966, 10.439], [9.067, 2.102, 5.451], [5.062, 9.077, 11.742], [9.126, 8.83, 7.609], [1.512, 6.029, 11.581], [10.117, 4.784, 8.333], [3.852, 3.66, 6.62], [1.049, 8.034, 7.676], [5.217, 8.572, 10.2], [8.272, 7.332, 5.609], [5.706, 0.946, 8.178], [7.296, 2.167, 9.907], [0.256, 10.136, 9.196], [5.2, 6.271, 7.235], [8.322, 10.027, 5.414], [3.523, 3.583, 8.18], [0.614, 1.028, 9.931], [1.041, 4.651, 10.997], [0.293, 3.965, 12.263], [8.542, 8.753, 11.885], [2.605, 4.09, 5.708], [10.39, 8.672, 8.612], [1.43, 0.702, 11.284], [9.249, 6.223, 12.051], [8.461, 2.255, 11.048], [7.716, 10.083, 11.513], [9.359, 4.674, 12.574], [1.323, 4.971, 6.082], [8.034, 4.657, 5.805], [4.728, 7.453, 6.229], [4.507, 6.543, 8.682], [7.152, 0.854, 8.929], [3.943, 8.838, 6.525], [2.772, 7.836, 10.445], [4.949, 4.838, 6.53], [10.315, 4.771, 9.91], [9.481, 3.463, 7.629], [6.614, 1.457, 5.732], [8.233, 0.871, 7.71], [0.058, 4.29, 5.343], [7.541, 10.11, 9.882], [2.965, 1.367, 13.342], [3.982, 7.938, 9.366], [1.112, 4.947, 7.711], [1.286, 8.006, 6.063], [9.852, 1.98, 10.272], [3.632, 1.808, 10.525], [4.82, 10.1, 6.098], [6.773, 6.34, 7.496], [8.295, 3.661, 11.866], [9.916, 7.695, 9.831], [9.26, 3.594, 6.012], [5.319, 1.043, 6.588], [2.839, 2.79, 9.455], [2.685, 7.57, 13.295], [2.972, 0.914, 11.8], [9.29, 6.03, 7.694], [9.034, 8.709, 5.984], [0.013, 8.662, 5.335], [8.076, 6.075, 6.612], [2.578, 8.879, 5.675], [1.52, 6.485, 5.586], [8.101, 0.973, 6.088], [6.26, 10.072, 12.171], [1.987, 7.524, 11.857], [9.69, 7.703, 11.446], [0.578, 8.329, 12.014], [3.565, 8.89, 8.104], [4.25, 2.17, 6.192], [3.706, 9.952, 11.828], [8.363, 0.972, 12.051], [6.835, 5.469, 24.959], [2.174, 4.113, 21.731], [4.123, 5.706, 25.058], [1.858, 7.355, 20.304], [1.465, 4.907, 14.858], [5.004, 5.466, 18.12], [6.264, 7.191, 15.302], [4.24, 1.803, 25.098], [8.147, 0.354, 25.1], [4.183, 9.269, 15.33], [5.383, 3.56, 21.535], [9.504, 5.916, 21.363], [0.218, 6.196, 19.497], [6.904, 7.396, 24.272], [1.341, 3.662, 23.489], [5.201, 7.419, 25.491], [10.421, 3.586, 25.078], [9.806, 5.464, 16.775], [7.484, 1.12, 20.154], [1.962, 0.728, 19.59], [7.854, 8.384, 18.11], [3.597, 9.137, 18.16], [8.209, 1.498, 22.739], [0.042, 2.752, 15.886], [9.497, 9.177, 24.894], [3.323, 9.61, 22.881], [3.065, 5.668, 17.479], [5.619, 6.223, 20.853], [3.971, 5.227, 21.344], [7.964, 8.155, 25.665], [8.25, 6.279, 23.127], [9.113, 5.206, 24.652], [5.63, 2.053, 23.665], [4.31, 7.501, 14.447], [2.654, 2.213, 24.016], [4.833, 5.493, 23.244], [6.548, 9.05, 20.142], [2.269, 5.119, 24.495], [2.918, 0.095, 25.258], [8.422, 9.11, 23.183], [6.325, 3.975, 23.51], [10.328, 8.301, 17.186], [1.311, 0.461, 21.492], [2.858, 6.831, 22.052], [10.196, 6.866, 25.138], [4.112, 9.033, 24.728], [9.173, 6.818, 18.249], [4.688, 9.272, 21.396], [4.57, 3.754, 25.573], [5.431, 0.114, 25.218], [7.958, 3.393, 24.557], [0.426, 1.959, 19.353], [10.447, 7.387, 14.608], [6.221, 7.026, 19.184], [9.425, 9.874, 19.89], [9.324, 1.898, 24.435], [4.082, 5.78, 15.655], [0.145, 0.448, 25.045], [8.198, 6.69, 20.057], [5.052, 1.934, 20.319], [6.767, 0.213, 23.592], [6.032, 5.478, 16.392], [2.83, 5.589, 19.626], [2.816, 7.446, 24.954], [1.626, 0.317, 23.525], [4.014, 8.029, 19.924], [1.233, 6.924, 23.746], [5.738, 8.867, 23.325], [0.222, 2.025, 22.968], [10.482, 5.21, 23.135], [0.775, 8.893, 23.861], [5.637, 0.515, 21.749], [4.047, 2.168, 16.119], [0.405, 7.304, 21.767], [1.241, 3.94, 19.624], [5.209, 7.825, 12.736], [5.828, 2.355, 18.478], [9.655, 1.732, 21.097], [2.518, 7.517, 17.53], [4.026, 0.065, 19.914], [2.87, 0.478, 15.265], [6.309, 3.495, 16.174], [3.168, 2.459, 19.843], [0.048, 4.399, 15.575], [0.886, 9.982, 15.102], [8.606, 9.319, 15.268], [9.27, 4.613, 14.228], [10.216, 8.776, 15.51], [7.444, 5.91, 17.752], [5.121, 0.164, 17.407], [5.638, 1.831, 16.721], [7.77, 0.282, 17.723], [1.776, 9.16, 19.503], [1.598, 4.368, 17.496], [7.846, 10.099, 19.314], [5.3, 8.093, 17.682], [9.758, 3.96, 20.859], [2.472, 0.224, 17.512], [6.502, 9.194, 16.323], [6.546, 0.962, 15.529]]}, "structure_after_r2SCAN": {"cell_angstrom": [10.5, 10.5, 31.0], "elements": "O O O Si O O Si Si O O O O O O Si O O Si Si O O O Si O O Si Si Si Si O O O Si Si O O O O O O O O O Si O Si O O O O O O Si Si Si O Si O Si O Si O O Si O Si Si O O O O O O O Hf Hf O O O Hf O O O Hf O Hf Hf O O O O Hf O Hf O O Hf O Hf O Hf O O Hf O Hf O O O O O O Hf O O O O Hf Hf Hf O O O O O Hf O Hf O O O Hf Hf Hf O O Hf O Hf O O O O O O O Yb O O Yb O O Yb O O Tc O O O Tc O O Tc O O O Tc O O O Yb O", "tags": "0101010001001100011110011111000000101000011100110011001110000000111100112121111221111222211111112111122221221222211122112221111212112112212211211111111111111111111111111111", "positions_angstrom": [[1.491, 1.993, 8.957], [2.337, 3.948, 10.455], [9.067, 2.102, 5.451], [5.018, 9.121, 11.707], [9.126, 8.83, 7.609], [1.546, 6.043, 11.607], [10.117, 4.784, 8.333], [3.852, 3.66, 6.62], [1.049, 8.034, 7.676], [5.197, 8.605, 10.18], [8.272, 7.332, 5.609], [5.706, 0.946, 8.178], [7.295, 2.15, 9.929], [0.253, 10.126, 9.217], [5.2, 6.271, 7.235], [8.322, 10.027, 5.414], [3.523, 3.583, 8.18], [0.607, 1.033, 9.921], [1.049, 4.67, 11.01], [0.296, 3.991, 12.279], [8.457, 8.692, 11.858], [2.605, 4.09, 5.708], [10.39, 8.672, 8.612], [1.457, 0.734, 11.258], [9.216, 6.195, 11.993], [8.461, 2.228, 11.069], [7.69, 10.054, 11.496], [9.345, 4.673, 12.58], [1.323, 4.971, 6.082], [8.034, 4.657, 5.805], [4.728, 7.453, 6.229], [4.507, 6.543, 8.682], [7.152, 0.854, 8.929], [3.943, 8.838, 6.525], [2.756, 7.871, 10.433], [4.949, 4.838, 6.53], [10.333, 4.776, 9.911], [9.481, 3.463, 7.629], [6.614, 1.457, 5.732], [8.233, 0.871, 7.71], [0.058, 4.29, 5.343], [7.519, 10.097, 9.872], [3.025, 1.671, 13.15], [3.972, 7.936, 9.356], [1.112, 4.947, 7.711], [1.286, 8.006, 6.063], [9.848, 1.976, 10.283], [3.685, 1.811, 10.406], [4.82, 10.1, 6.098], [6.773, 6.34, 7.496], [8.301, 3.616, 11.911], [9.86, 7.666, 9.778], [9.26, 3.594, 6.012], [5.319, 1.043, 6.588], [2.829, 2.81, 9.425], [2.517, 7.792, 13.286], [3.008, 1.008, 11.696], [9.29, 6.03, 7.694], [9.034, 8.709, 5.984], [0.013, 8.662, 5.335], [8.076, 6.075, 6.612], [2.578, 8.879, 5.675], [1.52, 6.485, 5.586], [8.101, 0.973, 6.088], [6.239, 10.068, 12.17], [1.921, 7.579, 11.815], [9.613, 7.67, 11.382], [0.494, 8.348, 11.894], [3.565, 8.89, 8.104], [4.25, 2.17, 6.192], [3.701, 10.041, 11.827], [8.376, 0.918, 12.044], [6.659, 6.051, 24.632], [2.023, 4.706, 21.421], [3.947, 6.288, 24.732], [1.647, 7.95, 20.048], [1.377, 5.241, 14.621], [4.923, 6.023, 17.907], [6.103, 7.631, 15.212], [4.064, 2.386, 24.771], [7.971, 0.937, 24.774], [4.08, 9.688, 15.179], [5.192, 4.17, 21.19], [9.346, 6.452, 21.087], [0.077, 6.711, 19.228], [6.729, 7.979, 23.946], [1.165, 4.244, 23.163], [5.026, 8.001, 25.165], [10.245, 4.169, 24.751], [9.697, 5.832, 16.603], [7.294, 1.604, 19.823], [1.765, 1.255, 19.256], [7.738, 8.852, 17.846], [3.427, 9.656, 17.874], [8.036, 2.075, 22.412], [0.196, 3.056, 15.845], [9.322, 9.759, 24.567], [3.151, 10.202, 22.551], [2.978, 6.194, 17.261], [5.39, 6.969, 20.612], [3.809, 5.845, 21.056], [7.788, 8.737, 25.338], [8.074, 6.861, 22.801], [8.937, 5.788, 24.326], [5.454, 2.635, 23.338], [4.118, 7.842, 14.412], [2.478, 2.795, 23.69], [4.658, 6.076, 22.917], [6.406, 9.579, 19.873], [2.093, 5.701, 24.169], [2.742, 0.678, 24.931], [8.246, 9.692, 22.857], [6.149, 4.557, 23.184], [10.189, 8.701, 16.87], [1.102, 1.004, 21.151], [2.63, 7.385, 21.783], [10.02, 7.448, 24.812], [3.937, 9.615, 24.401], [9.05, 7.273, 17.975], [4.52, 9.827, 21.092], [4.394, 4.336, 25.246], [5.255, 0.696, 24.892], [7.782, 3.976, 24.23], [0.257, 2.52, 19.041], [10.163, 7.739, 14.346], [6.145, 7.532, 18.907], [9.28, 10.422, 19.602], [9.149, 2.48, 24.108], [3.997, 6.068, 15.48], [-0.03, 1.031, 24.719], [8.053, 7.183, 19.774], [4.81, 2.498, 20.002], [6.591, 0.796, 23.266], [5.95, 5.881, 16.186], [2.658, 6.192, 19.328], [2.64, 8.029, 24.627], [1.451, 0.899, 23.198], [3.668, 8.644, 19.689], [1.057, 7.506, 23.42], [5.562, 9.45, 22.998], [0.064, 2.596, 22.653], [10.317, 5.79, 22.826], [0.599, 9.475, 23.534], [5.448, 1.09, 21.421], [3.868, 2.654, 15.825], [0.183, 7.895, 21.468], [1.083, 4.478, 19.39], [5.038, 7.866, 12.701], [5.584, 2.882, 18.192], [9.525, 2.247, 20.8], [2.512, 8.034, 17.012], [3.814, 0.629, 19.621], [2.723, 0.856, 15.035], [6.23, 3.908, 15.91], [2.94, 3.021, 19.532], [0.114, 4.708, 15.565], [0.77, 10.292, 14.761], [8.455, 9.765, 14.988], [9.259, 4.731, 14.228], [10.042, 9.16, 15.2], [7.347, 6.355, 17.505], [4.971, 0.683, 17.168], [5.447, 2.309, 16.413], [7.65, 0.735, 17.415], [1.517, 9.681, 19.086], [1.475, 4.9, 17.204], [7.695, 10.607, 19.025], [5.187, 8.686, 17.564], [9.625, 4.494, 20.588], [2.332, 0.757, 17.219], [6.338, 9.679, 16.067], [6.316, 1.386, 15.231]]}, "run_times": ["melt and quench of 2 cells with the learned potential PET-MAD, 64 runs (172 atoms): 3,918 to 6,129 s each on 4 vCPUs (AMD EPYC).", "r²SCAN relaxation in VASP, 125 runs (172 atoms): 1,512 to 23,569 s each on 16 vCPUs (AMD EPYC, Intel Xeon).", "HSE06 single point in VASP, 4 runs (172 atoms): 1,584 to 2,868 s each on 16 vCPUs (AMD EPYC).", "r²SCAN relaxation in VASP, with no result as it passed its time limit, 2 runs: 24,004 s each on 16 vCPUs (AMD EPYC)."]}